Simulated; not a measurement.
{"formula": "LaY3Pd2", "space_group": "Pmc2_1", "property": "optical response and colour of a metal", "method": {"name": "r²SCAN", "program": "dft", "known_error": "In our tests on 21 metals, its reflectance near 633 nm missed the measured one by 4 percentage points in the median, but by 19 to 28 in copper, TiN and AuAl₂, and in an earlier test by 38 in VN."}, "notes": ["The spectrum is that of independent particles, without local fields or spin–orbit coupling. The free electrons' damping isn't calculated, but taken as 0.1 eV. The transitions between bands are smeared by 0.1 eV, and their lifetimes, which would smooth peaks and dips, are left out.", "A reflectance is a flat surface's at normal incidence, and the colour is that of its mirror reflection in daylight. They and ε are means over polarisations. The film is free-standing and has that mean ε, and the sunlight is AM1.5G. The sphere is far smaller than the wavelength, and a value for a range is a mean over photon energy.", "r²SCAN misplaces the f levels of La, so the transitions from or to them are unreliable.", "The lowest plasmon is taken as the first energy at which ε₁ rises through zero with an ε₂ under 2, or under 5 if that zero is sharp. The strongest peak of energy loss can lie far higher. Over 8 eV ε₁ often grazes zero, so the plasmon can be many eV wide, and another zero could have counted. Its energy hasn't been tested against measurement."], "structure": {"cell": {"a": 5.002, "b": 8.863, "c": 7.166}, "sites": [["La", "2a", 0, 0.0825, 0], ["Y", "2a", 0, 0.3408, 0.3722], ["Y", "2b", 0.5, 0.1707, 0.6509], ["Y", "2b", 0.5, 0.4257, 0.0285], ["Pd", "2a", 0, 0.3412, 0.77], ["Pd", "2b", 0.5, 0.1689, 0.2609]], "relaxed_in": "r²SCAN", "starting_structure": "a calculated one from the Alexandria database"}, "values": {"unscreened_plasma_energy_of_free_electrons_eV": 2.16, "least_unscreened_plasma_energy_over_polarisations_eV": 1.88, "polarisation_of_plasmon_and_onset": "along a", "lowest_plasmon_eV": 11.68, "interband_onset_eV": null, "reflectance_percent": {"450 nm": 41, "550 nm": 51, "633 nm": 58, "650 nm": 58}, "permittivity_at_633_nm": {"ε1": -5.0, "ε2": 17}, "interband_ε2": {"0.5 eV": 79, "0.75 eV": 39, "1 eV": 22, "1.25 eV": 23, "1.5 eV": 22, "2 eV": 16, "3 eV": 9.7, "5 eV": 7.8}, "plasmonic_quality_−ε1/ε2_at_633_nm": 0.3, "colour_CIELAB": {"L*": 77, "a*": 2, "b*": 11, "C*": 11}, "sunlight_absorbed_by_an_opaque_piece_percent": 45, "daylight_through_a_10_nm_film_percent": 34, "width_of_hyperbolic_range_eV": 0.0, "absorption_of_a_small_sphere_in_water_um2_per_um3": {"400 to 700 nm": 22, "700 to 1350 nm": 6.4}, "mean_interband_ε2_from_800_to_2500_nm": 32}, "ground_state": {"method": "r²SCAN", "program": "dft", "energy_above_hull_meV_per_atom": 24, "magnetic_order": "none"}, "notes_on_the_results": {"notes": ["The free electrons' plasma energy is 2.16 eV (2.6 along a, 1.9 along b and 1.9 along c). The plasmon is given for light polarised along a, where the crystal conducts best. That polarisation's ε₁ first rises through zero at 1.15 eV, but with an ε₂ of 19 that is too damped to count as a plasmon. The lowest zero that is sharp, or has little loss, is the plasmon at 11.68 eV.", "For light polarised along a, the ε₂ of the transitions between bands is already over 1 at 0.3 eV, the lowest energy that is looked at, so no onset is given. A clear window, in which it stays under 1 just above the plasmon, is looked for only where the plasmon lies under 5 eV.", "At 633 nm, depending on the polarisation, it reflects 56% along a, 60% along b and 57% along c, a contrast of 3 points by the unrounded values.", "The absorption of a small sphere of it in water has no strong, clear peak between 0.5 and 5 eV, but rises to 69 μm² per μm³ by 5 eV. The sphere's plasmon needs ε₁ near −3.5 and a small ε₂.", "From 2.57 eV to 3.31 eV, ε₁ is negative for one polarisation and positive for another, and that is the widest of several such stretches. But to count as hyperbolic it has to be larger in size than ε₂ in both, and no such range is 0.05 eV wide. Within that stretch it comes nearest at 2.72 eV, where ε is 1.2 + 8.2i along a, 0.96 + 10i along b and −1.5 + 9.9i along c."]}, "run_times": {"this_property": ["r²SCAN single point with independent-particle optics (12 atoms, 200 k-points, 100-point k-mesh for the optics, 245 bands, k·p interpolation between the k-points): 3.9 min on 4 vCPUs (AMD EPYC)."]}}